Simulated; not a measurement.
{"material": "amorphous Cu₅₀Mo₅₀", "nominal_atomic_percent": {"Cu": 50.0, "Mo": 50.0}, "how_its_cells_were_made": "The learned potential PET-MAD-S 1.6 cooled 6 melts of about 100 atoms (starting temperature 1700 to 1900 K) at 14 to 45 K/ps, with its pressure corrected to DFT's, to 45% of their starting temperature, and then to 300 K in a few ps. VASP, in r²SCAN at one k-point, without spin, then relaxed each glass's atoms and volume at 0 K. So fast a quench leaves more disorder than a real glass has, and the composition may really crystallise or unmix.", "caution": "Some of these results are doubtful; see the notes after them.", "cell": "Number 1 of 6. One cell's values scatter about the glass's.", "atoms_in_the_cell": {"Cu": 50, "Mo": 50}, "structure": {"method": "A learned potential's quench, relaxed in r²SCAN by VASP.", "cubic_cell_side_angstrom": 11.18, "positions_angstrom": {"Cu": [[1.69, 3.19, 8.18], [6.28, 1.68, 9.17], [7.3, 10.12, 5.23], [4.98, 5.87, 9.36], [5.99, 5.17, 5.87], [5.91, 5.1, 1.39], [5.88, 8.74, 2.16], [7.18, 7.65, 6.33], [10.71, 2.84, 9.22], [3.83, 5.79, 0.25], [4.53, 8.21, 8.97], [5.73, 9.34, 7.04], [8.75, 0.29, 0.09], [6.48, 0.51, 0.24], [7.97, 2.59, 0.09], [8.04, 3.5, 9.05], [2.35, 2.21, 5.99], [7.04, 8.03, 9.04], [6.92, 5.87, 7.96], [2.8, 7.91, 10.55], [3.51, 4.6, 7.39], [9.28, 8.38, 5.38], [7.34, 9.21, 0.15], [2.09, 2.0, 10.16], [7.0, 10.55, 9.35], [8.34, 5.68, 5.89], [2.48, 5.88, 9.33], [4.72, 6.84, 7.05], [5.8, 3.52, 10.76], [7.62, 6.91, 1.5], [7.24, 2.75, 6.83], [1.24, 4.36, 6.09], [3.62, 3.85, 9.84], [5.63, 7.36, 0.06], [5.68, 3.87, 8.24], [10.34, 2.33, 0.4], [8.83, 7.3, 10.6], [6.75, 6.0, 3.61], [7.23, 5.46, 10.47], [10.65, 6.07, 6.13], [3.96, 2.12, 8.25], [0.26, 5.1, 8.33], [8.14, 9.66, 7.45], [7.54, 8.29, 3.76], [4.22, 6.26, 2.81], [9.11, 5.68, 8.56], [6.63, 0.46, 7.06], [4.33, 1.5, 10.86], [3.56, 5.63, 5.19], [5.31, 7.54, 4.76]], "Mo": [[8.99, 0.99, 8.33], [0.31, 8.57, 3.19], [3.21, 9.05, 6.81], [9.65, 9.58, 9.81], [7.64, 3.65, 4.36], [11.08, 1.73, 6.6], [6.28, 1.24, 4.33], [4.49, 0.12, 1.94], [3.47, 1.51, 3.74], [10.3, 3.86, 4.49], [10.74, 11.12, 1.6], [0.52, 1.68, 3.95], [8.46, 4.37, 1.99], [3.3, 8.67, 1.76], [1.94, 6.87, 7.05], [4.58, 10.0, 4.25], [1.86, 6.45, 1.65], [2.38, 3.85, 3.7], [7.67, 10.84, 2.69], [4.77, 9.8, 11.02], [0.59, 8.98, 0.46], [9.41, 6.32, 3.59], [1.94, 0.41, 8.05], [8.85, 1.22, 5.38], [9.8, 4.78, 10.8], [9.62, 3.67, 6.93], [0.23, 7.08, 9.93], [10.5, 6.53, 1.36], [2.8, 8.01, 4.24], [10.01, 7.88, 7.93], [1.76, 10.83, 5.4], [6.09, 2.34, 1.99], [9.0, 1.8, 2.71], [1.03, 6.06, 4.02], [1.3, 9.22, 8.77], [5.12, 3.94, 3.64], [9.24, 8.97, 1.8], [3.42, 3.49, 1.36], [4.32, 10.8, 8.79], [4.85, 2.85, 5.84], [1.91, 10.53, 2.83], [0.56, 8.47, 5.86], [0.04, 0.36, 10.05], [10.23, 10.61, 4.28], [1.59, 1.78, 1.45], [0.14, 4.07, 2.11], [4.18, 0.32, 6.25], [1.09, 4.35, 11.01], [2.36, 10.7, 11.0], [10.52, 10.48, 7.22]]}}, "density": {"method": "The volume that VASP's r²SCAN gave after the learned potential's quench.", "known_error": "Against 31 measured amorphous metals it was 3% high on average, and its root-mean-square error in a change was 9%.", "g_per_cm3": 9.48}, "resistivity": {"method": "Calculated by the Kubo–Greenwood formula, in r²SCAN without spin, by our plane-wave PAW DFT code, at 500 eV on a shifted 3×3×3 mesh. The formula's delta function is broadened to a half-width of 0.1 eV at 1/e of its height. The conductivity is averaged over the axes. The structure is VASP's relaxed one, with no thermal motion, so the temperature enters only by the Fermi function. Spin–orbit coupling, localisation beyond the cell, and a real sample's impurities, voids and surfaces are left out.", "known_error": "It narrowly missed our bar on 93 measured amorphous metals with under 40% of Mn, Fe and Co. It was about 10% low on average, and the root-mean-square error of the logarithm was 26% (32% among films), against 53% for one constant. By a split made afterwards, the 71 that are based on transition metals give 21% against 28%, with 83% of clearly different pairs in the right order, where our bar is 85%. All ten that measure over 300 µΩ cm came out at 0.4 to 0.7 of that. Only one of the 93 held nitrogen, and none was a boride or phosphide of an early transition metal.", "at_300_k_microohm_cm": 121.0, "at_other_broadenings_microohm_cm": {"0.05 eV": 120.0, "0.2 eV": 121.0, "0.4 eV": 117.0}, "notes_on_the_results": {"cautions": ["Among the checked alloys that were calculated at 100 to 200 µΩ cm, one constant did as well as this method (22%), so a small difference from another such alloy may not be real."]}}, "density_of_states": {"method": "Our sums over the same levels, in r²SCAN without spin, by our plane-wave PAW DFT code, each broadened by exp(−x²/s²) with s = 0.15 eV, and counting both spins.", "known_error": "It wasn't checked against measurements. A measured Sommerfeld coefficient is larger than the bare one, by the electrons' coupling to vibrations and spins.", "at_the_fermi_level_per_ev_and_atom": 0.61}, "notes_on_the_results": {"caution": ["Some or all of this alloy's cells have partly unmixed, into domains about as wide as a cell. So the values can depend on the cell's size, and needn't be a uniform glass's."]}, "run_times": ["r²SCAN ground state and Kubo–Greenwood sums in our DFT code (100 atoms): 328 s on 16 vCPUs (AMD EPYC)."]}